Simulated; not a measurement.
{"series": "Capture at the (+2/+1) level of N_O in α-Al₂O₃, alone and with a neighbouring defect", "what_changes": "the neighbour", "about": "These values are gathered from the members' own records, and the series may have further members that aren't given here. A pair of members is compared in the methods that have both. The methods disagree on it if two put it in opposite orders, each by more than any stated margin, and it's otherwise too close to tell if one is within that margin. Signs are counted likewise. A percentage is null where the mean size is within the margin. Agreement between methods doesn't show that they're right.", "quantities": [{"quantity": "the level above the valence band, in eV", "methods_and_checks": ["DFT, in supercells of 120 to 224 sites, with the screened hybrid HSE06, r²SCAN with 1/ε∞ of exact exchange (DD-r²SCAN), the middle-range hybrid HISS and plain r²SCAN. Each has its own band edges and its own curves, along the line between the two charges' minima. A small v is a vacancy. HSE06's levels passed their lab check, missing 55 measured ones, mostly in Si, Ge and GaN, by 0.13 eV on average (10% of the gap), while HISS's and r²SCAN's failed it. HSE06's differences within a host missed by 0.14 eV, nearly their own mean size, its only three in oxides were about 0.4 eV too shallow, and no gate oxide or silicon nitride was checked."], "members": [{"member": "N_O", "note": "Its own record has further notes.", "DD-r²SCAN": 2.23, "HISS": 1.76}, {"member": "N_O–H_i", "note": "Its own record has further notes. It's outside the gap in r²SCAN."}, {"member": "C_Al–N_O", "note": "+2 is never the stable charge. +1 is never the stable charge. Its own record has further notes.", "DD-r²SCAN": 2.47, "HISS": 2.24}, {"member": "C_O–N_O", "note": "Its own record has further notes. In C_O–N_O(+2), C has left its site.", "DD-r²SCAN": 4.11, "HISS": 3.79, "r²SCAN": 2.24}, {"member": "N_O–N_O", "DD-r²SCAN": 3.21, "HISS": 2.73, "r²SCAN": 1.33}, {"member": "F_O–N_O", "note": "Its own record has further notes. It's outside the gap in r²SCAN.", "DD-r²SCAN": 1.69, "HISS": 1.39}, {"member": "N_O–Si_Al", "note": "Its own record has further notes. It's outside the gap in r²SCAN.", "DD-r²SCAN": 1.57, "HISS": 1.29, "r²SCAN": -0.16}, {"member": "Cl_O–N_O", "note": "Its own record has further notes.", "DD-r²SCAN": 1.89, "HISS": 1.58, "r²SCAN": 0.18}, {"member": "Ca_Al–N_O", "note": "+2 is never the stable charge. +1 is never the stable charge. Its own record has further notes. In Ca_Al–N_O(+2), N has left its site. In Ca_Al–N_O(+1), N has left its site."}, {"member": "N_O–Cu_i", "DD-r²SCAN": 2.61, "HISS": 2.08, "r²SCAN": 1.16}, {"member": "Ga_Al–N_O", "note": "Its own record has further notes.", "DD-r²SCAN": 2.31, "HISS": 1.85}, {"member": "Ge_Al–N_O", "note": "Its own record has further notes. It's outside the gap in r²SCAN.", "DD-r²SCAN": 1.58, "HISS": 1.3, "r²SCAN": -0.18}, {"member": "N_O–Zr_Al", "note": "Its own record has further notes.", "DD-r²SCAN": 1.86, "HISS": 1.58}, {"member": "Hf_Al–N_O", "note": "Its own record has further notes.", "DD-r²SCAN": 1.83, "HISS": 1.55, "r²SCAN": 0.11}]}, {"quantity": "the mean of the two charges' relaxation energies, in eV", "methods_and_checks": ["DFT, in supercells of 120 to 224 sites, with the screened hybrid HSE06, r²SCAN with 1/ε∞ of exact exchange (DD-r²SCAN), the middle-range hybrid HISS and plain r²SCAN. Each has its own band edges and its own curves, along the line between the two charges' minima. A small v is a vacancy. These missed their lab check: 20 in HSE06, mostly in GaN, were too large by 0.17 eV on average (53% of their mean), as an offset and not a factor, though changes within a host were good to 28%."], "members": [{"member": "N_O", "note": "Its own record has further notes. r²SCAN's rests on an extended curve.", "DD-r²SCAN": 1.93, "HISS": 1.92, "r²SCAN": 1.62}, {"member": "N_O–H_i", "note": "Its own record has further notes. In r²SCAN the relaxation energy of N_O–H_i(+2) is from a calculated point that the curves leave out, where the carrier has partly spread."}, {"member": "C_Al–N_O", "note": "+2 is never the stable charge. +1 is never the stable charge. Its own record has further notes. r²SCAN's rests on an extended curve.", "HISS": 3.73, "r²SCAN": 2.71}, {"member": "C_O–N_O", "note": "Its own record has further notes. In C_O–N_O(+2), C has left its site. HSE06's rests on an extended curve.", "DD-r²SCAN": 3.49, "HISS": 3.53, "r²SCAN": 3.08}, {"member": "N_O–N_O", "DD-r²SCAN": 1.78, "HISS": 1.77, "r²SCAN": 1.54}, {"member": "F_O–N_O", "note": "Its own record has further notes. r²SCAN's rests on an extended curve.", "DD-r²SCAN": 3.83, "HISS": 4.0, "r²SCAN": 2.88}, {"member": "N_O–Si_Al", "note": "Its own record has further notes. r²SCAN's rests on an extended curve.", "DD-r²SCAN": 3.91, "HISS": 4.08, "r²SCAN": 2.92}, {"member": "Cl_O–N_O", "note": "Its own record has further notes.", "HISS": 3.07, "r²SCAN": 2.3}, {"member": "Ca_Al–N_O", "note": "+2 is never the stable charge. +1 is never the stable charge. Its own record has further notes. In Ca_Al–N_O(+2), N has left its site. In Ca_Al–N_O(+1), N has left its site."}, {"member": "N_O–Cu_i", "DD-r²SCAN": 1.39, "HISS": 1.39, "r²SCAN": 1.15}, {"member": "Ga_Al–N_O", "note": "Its own record has further notes. r²SCAN's rests on an extended curve.", "DD-r²SCAN": 1.86, "HISS": 1.86, "r²SCAN": 1.49}, {"member": "Ge_Al–N_O", "note": "Its own record has further notes. r²SCAN's rests on an extended curve.", "DD-r²SCAN": 4.01, "HISS": 4.18, "r²SCAN": 2.98}, {"member": "N_O–Zr_Al", "note": "Its own record has further notes. r²SCAN's rests on an extended curve.", "DD-r²SCAN": 3.84, "HISS": 3.96, "r²SCAN": 2.91}, {"member": "Hf_Al–N_O", "note": "Its own record has further notes. r²SCAN's rests on an extended curve.", "DD-r²SCAN": 3.87, "HISS": 4.0, "r²SCAN": 2.91}]}, {"quantity": "the classical barrier to capturing an electron, in eV, where the level is in the gap and the curves give one under 2.5", "methods_and_checks": ["DFT, in supercells of 120 to 224 sites, with the screened hybrid HSE06, r²SCAN with 1/ε∞ of exact exchange (DD-r²SCAN), the middle-range hybrid HISS and plain r²SCAN. Each has its own band edges and its own curves, along the line between the two charges' minima. A small v is a vacancy. These missed their lab check: half of 16 in HSE06 were 0.12 to 2.3 eV where the measured activation energy is under 0.09, so a high one doesn't show that the real capture is slow."], "members": [{"member": "N_O", "note": "Its own record has further notes. HSE06's is over 2.5."}, {"member": "N_O–H_i", "note": "Its own record has further notes. HSE06's rests on an extended curve."}, {"member": "C_Al–N_O", "note": "+2 is never the stable charge. +1 is never the stable charge. Its own record has further notes. HSE06's is over 2.5. In HSE06 the carrier moves to other atoms on the way to the conduction band, and the curves follow it."}, {"member": "C_O–N_O", "note": "Its own record has further notes. In C_O–N_O(+2), C has left its site. HSE06's, DD-r²SCAN's, HISS's and r²SCAN's rest on an extended curve.", "HISS": 0.0, "r²SCAN": 0.0}, {"member": "N_O–N_O", "note": "HSE06's is over 2.5."}, {"member": "F_O–N_O", "note": "Its own record has further notes. HSE06's and HISS's rest on an extended curve."}, {"member": "N_O–Si_Al", "note": "Its own record has further notes. HSE06's, DD-r²SCAN's and HISS's rest on an extended curve."}, {"member": "Cl_O–N_O", "note": "Its own record has further notes."}, {"member": "Ca_Al–N_O", "note": "+2 is never the stable charge. +1 is never the stable charge. Its own record has further notes. In Ca_Al–N_O(+2), N has left its site. In Ca_Al–N_O(+1), N has left its site. HSE06's is not found, as the level stops moving. DD-r²SCAN's and HISS's rest on an extended curve. In HSE06 and r²SCAN the carrier moves to other atoms on the way to the conduction band, and the curves follow it."}, {"member": "N_O–Cu_i", "note": "HSE06's is over 2.5."}, {"member": "Ga_Al–N_O", "note": "Its own record has further notes. HSE06's is over 2.5."}, {"member": "Ge_Al–N_O", "note": "Its own record has further notes. HSE06's and HISS's rest on an extended curve."}, {"member": "N_O–Zr_Al", "note": "Its own record has further notes. HSE06's, DD-r²SCAN's, HISS's and r²SCAN's rest on an extended curve."}, {"member": "Hf_Al–N_O", "note": "Its own record has further notes. HSE06's is 0.5 to 0.9, by where the extension begins. DD-r²SCAN's and HISS's rest on an extended curve. In HSE06 the range of the electron's barrier includes an extension from a point at which two orbitals seem to mix, which tends to be too high."}]}, {"quantity": "the classical barrier to capturing a hole, in eV, where the level is in the gap and the curves give one under 2.5", "methods_and_checks": ["DFT, in supercells of 120 to 224 sites, with the screened hybrid HSE06, r²SCAN with 1/ε∞ of exact exchange (DD-r²SCAN), the middle-range hybrid HISS and plain r²SCAN. Each has its own band edges and its own curves, along the line between the two charges' minima. A small v is a vacancy. These missed their lab check: half of 16 in HSE06 were 0.12 to 2.3 eV where the measured activation energy is under 0.09, so a high one doesn't show that the real capture is slow."], "members": [{"member": "N_O", "note": "Its own record has further notes. DD-r²SCAN's and r²SCAN's rest on an extended curve.", "DD-r²SCAN": 0.02, "HISS": 0.0}, {"member": "N_O–H_i", "note": "Its own record has further notes."}, {"member": "C_Al–N_O", "note": "+2 is never the stable charge. +1 is never the stable charge. Its own record has further notes."}, {"member": "C_O–N_O", "note": "Its own record has further notes. In C_O–N_O(+2), C has left its site. HSE06's is not found, as the level stops moving."}, {"member": "N_O–N_O", "r²SCAN": 0.0}, {"member": "F_O–N_O", "note": "Its own record has further notes.", "DD-r²SCAN": 0.09}, {"member": "N_O–Si_Al", "note": "Its own record has further notes."}, {"member": "Cl_O–N_O", "note": "Its own record has further notes.", "DD-r²SCAN": 0.03}, {"member": "Ca_Al–N_O", "note": "+2 is never the stable charge. +1 is never the stable charge. Its own record has further notes. In Ca_Al–N_O(+2), N has left its site. In Ca_Al–N_O(+1), N has left its site.", "DD-r²SCAN": 0.0}, {"member": "N_O–Cu_i", "note": "r²SCAN's rests on an extended curve.", "r²SCAN": 0.0}, {"member": "Ga_Al–N_O", "note": "Its own record has further notes.", "HISS": 0.0}, {"member": "Ge_Al–N_O", "note": "Its own record has further notes."}, {"member": "N_O–Zr_Al", "note": "Its own record has further notes."}, {"member": "Hf_Al–N_O", "note": "Its own record has further notes."}]}]}